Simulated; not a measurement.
{"formula": "MgZrIn", "space_group": "Amm2", "property": "Bader charges", "method": {"name": "r²SCAN, with Bader's analysis of the density", "program": "our DFT code", "known_error": "In our tests on over 100 crystals, our DFT code's and VASP's mean charges of an element differed by 0.01 e in the median, and by about 0.3 e at most, in perchlorates, where our DFT code's match a calculation with all the electrons."}, "notes": ["Sites are numbered by element in the order of the structure's list, and are given only where an element's atoms differ by 0.05 e or more.", "A Bader charge is not an oxidation state: in a salt it's usually smaller, and in an alloy it also counts how the atoms share the space.", "Our own script averages the atoms' charges, and gives any maximum of the density on a bond between two like atoms of a non-metal or metalloid to those atoms.", "Electrons between the atoms, as in an electride, count as an atom's unless the density has a maximum there."], "structure": {"cell": {"a": 4.542, "b": 4.192, "c": 13.746}, "sites": [["Mg", "2a", 0, 0, 0], ["Mg", "2a", 0, 0, 0.3287], ["Zr", "2b", 0.5, 0, 0.1594], ["Zr", "2b", 0.5, 0, 0.8364], ["In", "2a", 0, 0, 0.6757], ["In", "2b", 0.5, 0, 0.494]], "relaxed_in": "r²SCAN", "starting_structure": "a calculated one from the Open Quantum Materials Database"}, "values": {"mean_charges_e": {"Mg": 1.22, "Zr": 0.38, "In": -1.61}, "charges_of_unlike_sites_e": {"Mg1": 1.04, "Mg2": 1.41, "Zr1": 0.55, "Zr2": 0.22, "In1": -1.56, "In2": -1.66}, "mean_basin_volumes_Å3": {"Mg": 8.9, "Zr": 23.2, "In": 33.3}}, "ground_state": {"method": "r²SCAN", "program": "our DFT code", "energy_above_hull_meV_per_atom": 21, "magnetic_order": "none"}, "run_times": {"this_property": ["Our DFT code, r²SCAN single point with Bader charges (6 atoms, 672 k-points): 31 s on 4 vCPUs (AMD EPYC)."]}}